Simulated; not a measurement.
{"formula": "Na2Al2Te3S", "space_group": "C2", "property": "spin–orbit splittings at the band edges", "method": {"name": "r²SCAN with spin–orbit coupling", "program": "dft", "known_error": "In our tests on 11 semiconductors with no atom heavier than tellurium, r²SCAN's split-off energies were typically 5% under the measured ones (in Carrier and Wei, arXiv:cond-mat/0403409), while its gaps are usually too narrow, and its spin splittings have had only one test against measurement (Sakano et al., arXiv:1205.3005)."}, "notes": ["The bands, and so the gap, were made self-consistent with spin–orbit coupling, with no atom moved.", "Coordinates of k are in the reciprocal axes of the conventional cell.", "The remaining notes are on the crystal's structure and ground state.", "The gap in r²SCAN+rVV10 is typically 20 to 30% too narrow, by our tests."], "values": {"r²SCAN_gap_without_the_coupling_eV": 2.93, "r²SCAN_gap_with_the_coupling_eV": 2.88, "valence_top_at": "near k = (0.83, 0, −0.5)", "conduction_bottom_at": "Γ", "valence_spin_splitting_meV": 59, "valence_spin_splitting_coefficient_α_eV_Å": 0.37, "conduction_spin_splitting_meV": 0, "conduction_spin_splitting_coefficient_α_eV_Å": 0.11}, "structure": {"cell": {"a": 11.656, "b": 7.054, "c": 6.856, "beta": 122.37}, "sites": [["Na", "4c", 0.0936, 0, 0.8271], ["Al", "4c", 0.1172, 0.5416, 0.3831], ["Te", "2a", 0, 0.3438, 0], ["Te", "4c", 0.2497, 0.288, 0.7051], ["S", "2b", 0, 0.7107, 0.5]], "relaxed_in": "r²SCAN+rVV10", "starting_structure": "a calculated one from the Open Quantum Materials Database"}, "ground_state": {"method": "r²SCAN+rVV10", "program": "dft", "energy_above_hull_meV_per_atom": 17, "magnetic_order": "none"}, "notes_on_the_results": {"notes": ["Without the coupling, neither edge is a threefold level that lies clear of the other bands, so no split-off energy is given.", "Spins at the valence edge: the band's two branches lie 59 meV apart. The edge lies 0.106 Å⁻¹ from the zone-boundary point k = (1, 0, −0.5), where time reversal makes them meet, and 19 meV higher than the band there. Near that point they part by 2αk, with a linear coefficient α of 0.37 eV Å along [1 0 0], 0.18 along [1 0 3], and 0.11 at right angles to both. The spins point towards the point or away from it, in a radial pattern, one way where k lies along [1 0 −1] and the other way where it lies across that. Their component along any one axis makes up at most 79% of their squared length, with each direction of k weighted by its splitting squared. But the spin–orbit field that splits the branches keeps less to one axis than the spins do, since they follow it more fully along some axes than along others. The field's share, which is the largest α² over the sum of α² along α's three principal axes, is 75%, and counts as the overall share. Rashba's pattern makes up 3% of the spins' squared length, with the same weights.", "Spins at the conduction edge: the band's two branches lie within 1 meV of each other. Near Γ they part by 2αk, with a linear coefficient α of 0.11 eV Å roughly along [1 0 2], 0.07 along [2 0 −1], and next to nothing at right angles to both. The spins circle round the point at right angles to k, in Rashba's pattern. Their component along any one axis makes up at most 71% of their squared length, with each direction of k weighted by its splitting squared. Rashba's pattern makes up 92% of the spins' squared length, with the same weights."]}, "run_times": {"this_property": ["r²SCAN single point, 2 runs (8 atoms): 18 s (180 k-points) and 21 s (48 k-points) on 4 vCPUs (Intel Xeon).", "r²SCAN single point with band energies, 2 runs (8 atoms, 48 k-points): 19 s (bands at 10 k-points) and 54 s (bands at 69 k-points) on 4 vCPUs (Intel Xeon).", "r²SCAN+SOC single point with band energies (8 atoms, 48 k-points, with a search for the band edges over many further k-points): 48 s on 16 vCPUs (Intel Xeon).", "Together these used 20 vCPU-minutes."]}}